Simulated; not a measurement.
{"material": "amorphous Al₀.₇La₀.₃O₁.₅ on 4H-SiC", "family": "amorphous insulators on GaN and silicon carbide", "design": {"channel": "4H-SiC", "host": "Al", "guest": "La", "share": 0.3, "nitrogen": 0}, "what": "one periodic stack of amorphous Al₀.₇La₀.₃O₁.₅ and 4H-SiC(0001), with two interfaces", "formula": "Al28La12C120H24O72Si120", "method": "Quenched from the melt with the learned potential PET-MAD, and partly relaxed in r²SCAN with the channel's inner planes held. The barriers use this stack's line-up, HSE06 edges for the channel, and dielectric-dependent PBE0 edges for the vibrating glass. The channel is two mirrored halves, whose backs are capped with hydrogen and face each other across a gap.", "check_against_measurements": {"summary": "Barriers for holes were compared with 18 photoemission values from three groups, mostly of simple oxides on GaN. A change of insulator within one group's values was 0.63 eV off, against 1.03 eV for predicting no change, but among the metal oxides alone it was hardly better than predicting no change. Barriers for electrons failed the same check (1.6 eV off, no better than no change), and oxynitrides, the interface's own dipole and the other properties are unchecked.", "properties": {"barrier for holes": {"bar": "missed, with an error in a change of 0.63 eV, where 0.5 was allowed and predicting no change gives 1.03", "least_change_taken_as_resolved": "0.65 eV"}}, "failed": {"barrier for electrons": "an error in a change of 1.63 eV, against a bar of 0.50 and 1.60 for predicting no change"}}, "known_limit": "Against 12 measured cases on GaN and SiC, ten of this method's conduction edges were within about 0.8 eV, as often high as low. MgO's was about 3 eV too low, and that of an oxide of Al and Ti 1.5 eV too high. So a change in the barrier for electrons between insulators was no better than predicting none.", "caveats": ["By our own rule, a cell is partly crystallised if its cations' strongest Bragg peak is over half a perfect crystal's. Glassy ones have 0.15 to 0.4 of it, and some lie between.", "The hybrid's gaps of these glasses can miss those of real films by about 2 eV either way. Silica's is 9.9 eV against a measured 8.9 (Afanas'ev and Stesmans, 2000), and MgO's barriers on GaN are 2.3 eV for holes and 0.1 for electrons, against a measured 1.2 and 2.8 (Supardan and colleagues, 2019)."], "against_photoemission": "This very pair wasn't compared. In the check's Al₂O₃ on 4H-SiC, the insulator's conduction edge over the channel's valence edge is 0.82 eV below one group's measured value, and the barrier for holes is 0.71 eV above one group's measured value. This design may miss by another amount.", "quench_ps": 13.8, "partly_crystallised": false, "strongest_bragg_peak_of_the_cations": 0.235, "barriers_ev": {"electrons": 1.52, "holes": 1.828}, "r2scan_gap_at_one_k_point_ev": 2.904, "largest_force_left_ev_angstrom": 0.111, "structure_from_learned_potential": {"lattice_angstrom": [[9.228, 5.328, 0.0], [-9.228, 5.328, 0.0], [0.0, 0.0, 45.114]], "sites_fractional": [["Si", 0.001, 0.503, 0.6074], ["Si", 0.164, 0.8295, 0.6073], ["Si", 0.0029, 0.002, 0.6061], ["Si", 0.1596, 0.3338, 0.6079], ["Si", 0.3348, 0.6702, 0.6072], ["Si", 0.3338, 0.1721, 0.6076], ["Si", 0.4987, 0.5022, 0.6061], ["Si", 0.6677, 0.8422, 0.6077], ["Si", 0.4981, 0.0027, 0.6074], ["Si", 0.6656, 0.3347, 0.6072], ["Si", 0.8317, 0.6705, 0.6088], ["Si", 0.8339, 0.1737, 0.6065], ["C", 0.167, 0.6676, 0.593], ["C", 0.3298, 0.0011, 0.5949], ["C", 0.1674, 0.1705, 0.5936], ["C", 0.3304, 0.5003, 0.5941], ["C", 0.5005, 0.8368, 0.5932], ["C", 0.4996, 0.3354, 0.5926], ["C", 0.6667, 0.6724, 0.5945], ["C", 0.8359, 0.0053, 0.5939], ["C", 0.6653, 0.1685, 0.593], ["C", 0.8335, 0.5039, 0.5948], ["C", 0.9992, 0.8328, 0.5933], ["C", 0.9981, 0.3372, 0.5928], ["Si", 0.1666, 0.6667, 0.5514], ["Si", 0.3326, 0.0001, 0.552], ["Si", 0.1671, 0.1677, 0.5516], ["Si", 0.3324, 0.4997, 0.5518], ["Si", 0.5002, 0.8339, 0.5516], ["Si", 0.4997, 0.3333, 0.5513], ["Si", 0.667, 0.668, 0.5519], ["Si", 0.8335, 0.0008, 0.5516], ["Si", 0.6664, 0.1669, 0.5514], ["Si", 0.8335, 0.5009, 0.5521], ["Si", 0.9997, 0.8327, 0.5515], ["Si", 0.9996, 0.334, 0.5513], ["C", 0.1667, 0.5, 0.5378], ["C", 0.3333, 0.8333, 0.5378], ["C", 0.1667, 1.0, 0.5378], ["C", 0.3333, 0.3333, 0.5378], ["C", 0.5, 0.6667, 0.5378], ["C", 0.5, 0.1667, 0.5378], ["C", 0.6667, 0.5, 0.5378], ["C", 0.8333, 0.8333, 0.5378], ["C", 0.6667, 1.0, 0.5378], ["C", 0.8333, 0.3333, 0.5378], ["C", 0.0, 0.6667, 0.5378], ["C", 0.0, 0.1667, 0.5378], ["Si", 0.1667, 0.5, 0.4958], ["Si", 0.3333, 0.8333, 0.4958], ["Si", 0.1667, 1.0, 0.4958], ["Si", 0.3333, 0.3333, 0.4958], ["Si", 0.5, 0.6667, 0.4958], ["Si", 0.5, 0.1667, 0.4958], ["Si", 0.6667, 0.5, 0.4958], ["Si", 0.8333, 0.8333, 0.4958], ["Si", 0.6667, 1.0, 0.4958], ["Si", 0.8333, 0.3333, 0.4958], ["Si", 0.0, 0.6667, 0.4958], ["Si", 0.0, 0.1667, 0.4958], ["C", 0.1667, 0.6667, 0.4818], ["C", 0.3333, 0.0, 0.4818], ["C", 0.1667, 0.1667, 0.4818], ["C", 0.3333, 0.5, 0.4818], ["C", 0.5, 0.8333, 0.4818], ["C", 0.5, 0.3333, 0.4818], ["C", 0.6667, 0.6667, 0.4818], ["C", 0.8333, 0.0, 0.4818], ["C", 0.6667, 0.1667, 0.4818], ["C", 0.8333, 0.5, 0.4818], ["C", 0.0, 0.8333, 0.4818], ["C", 0.0, 0.3333, 0.4818], ["Si", 0.1667, 0.6667, 0.44], ["Si", 0.3333, 0.0, 0.44], ["Si", 0.1667, 0.1667, 0.44], ["Si", 0.3333, 0.5, 0.44], ["Si", 0.5, 0.8333, 0.44], ["Si", 0.5, 0.3333, 0.44], ["Si", 0.6667, 0.6667, 0.44], ["Si", 0.8333, 0.0, 0.44], ["Si", 0.6667, 0.1667, 0.44], ["Si", 0.8333, 0.5, 0.44], ["Si", 0.0, 0.8333, 0.44], ["Si", 0.0, 0.3333, 0.44], ["C", 1.0, 0.5, 0.4262], ["C", 0.1667, 0.8333, 0.4262], ["C", 0.0, 0.0, 0.4262], ["C", 0.1667, 0.3333, 0.4262], ["C", 0.3333, 0.6667, 0.4262], ["C", 0.3333, 0.1667, 0.4262], ["C", 0.5, 0.5, 0.4262], ["C", 0.6667, 0.8333, 0.4262], ["C", 0.5, 1.0, 0.4262], ["C", 0.6667, 0.3333, 0.4262], ["C", 0.8333, 0.6667, 0.4262], ["C", 0.8333, 0.1667, 0.4262], ["Si", 1.0, 0.5, 0.3842], ["Si", 0.1667, 0.8333, 0.3842], ["Si", 0.0, 0.0, 0.3842], ["Si", 0.1667, 0.3333, 0.3842], ["Si", 0.3333, 0.6667, 0.3842], ["Si", 0.3333, 0.1667, 0.3842], ["Si", 0.5, 0.5, 0.3842], ["Si", 0.6667, 0.8333, 0.3842], ["Si", 0.5, 1.0, 0.3842], ["Si", 0.6667, 0.3333, 0.3842], ["Si", 0.8333, 0.6667, 0.3842], ["Si", 0.8333, 0.1667, 0.3842], ["C", 0.1667, 0.6667, 0.3702], ["C", 0.3333, 0.0, 0.3702], ["C", 0.1667, 0.1667, 0.3702], ["C", 0.3333, 0.5, 0.3702], ["C", 0.5, 0.8333, 0.3702], ["C", 0.5, 0.3333, 0.3702], ["C", 0.6667, 0.6667, 0.3702], ["C", 0.8333, 0.0, 0.3702], ["C", 0.6667, 0.1667, 0.3702], ["C", 0.8333, 0.5, 0.3702], ["C", 0.0, 0.8333, 0.3702], ["C", 0.0, 0.3333, 0.3702], ["H", 0.1667, 0.6667, 0.3465], ["H", 0.3333, 0.0, 0.3465], ["H", 0.1667, 0.1667, 0.3465], ["H", 0.3333, 0.5, 0.3465], ["H", 0.5, 0.8333, 0.3465], ["H", 0.5, 0.3333, 0.3465], ["H", 0.6667, 0.6667, 0.3465], ["H", 0.8333, 0.0, 0.3465], ["H", 0.6667, 0.1667, 0.3465], ["H", 0.8333, 0.5, 0.3465], ["H", 0.0, 0.8333, 0.3465], ["H", 0.0, 0.3333, 0.3465], ["Si", 0.0004, 0.5018, 0.9994], ["Si", 0.1676, 0.8363, 0.0001], ["Si", 0.9943, 0.0005, 0.9978], ["Si", 0.1658, 0.3342, 0.0015], ["Si", 0.3314, 0.6678, 0.0007], ["Si", 0.3385, 0.1753, 0.9971], ["Si", 0.5013, 0.5036, 0.9998], ["Si", 0.6668, 0.8328, 0.0003], ["Si", 0.4988, 0.0015, 0.0027], ["Si", 0.6648, 0.3319, 0.0003], ["Si", 0.8303, 0.6671, 0.0012], ["Si", 0.8305, 0.1648, 0.0005], ["C", 0.166, 0.6687, 0.0142], ["C", 0.3325, 0.0049, 0.0134], ["C", 0.1665, 0.1656, 0.0121], ["C", 0.3336, 0.5026, 0.0138], ["C", 0.4986, 0.8328, 0.0138], ["C", 0.5005, 0.3365, 0.0136], ["C", 0.6653, 0.6677, 0.015], ["C", 0.8317, 0.9999, 0.0141], ["C", 0.666, 0.1671, 0.0149], ["C", 0.8332, 0.4999, 0.0132], ["C", 0.0001, 0.8358, 0.0127], ["C", 0.9976, 0.3336, 0.0138], ["Si", 0.1664, 0.6669, 0.0561], ["Si", 0.3328, 0.0015, 0.0558], ["Si", 0.1667, 0.1659, 0.0551], ["Si", 0.3337, 0.5008, 0.056], ["Si", 0.4997, 0.8328, 0.0562], ["Si", 0.4998, 0.3337, 0.0556], ["Si", 0.6663, 0.6667, 0.0563], ["Si", 0.8334, 0.9999, 0.0559], ["Si", 0.6668, 0.1669, 0.0565], ["Si", 0.8333, 0.4998, 0.0557], ["Si", 0.0002, 0.8343, 0.0554], ["Si", 0.9993, 0.3334, 0.0559], ["C", 0.1667, 0.5, 0.0696], ["C", 0.3333, 0.8333, 0.0696], ["C", 0.1667, 1.0, 0.0696], ["C", 0.3333, 0.3333, 0.0696], ["C", 0.5, 0.6667, 0.0696], ["C", 0.5, 0.1667, 0.0696], ["C", 0.6667, 0.5, 0.0696], ["C", 0.8333, 0.8333, 0.0696], ["C", 0.6667, 1.0, 0.0696], ["C", 0.8333, 0.3333, 0.0696], ["C", 0.0, 0.6667, 0.0696], ["C", 0.0, 0.1667, 0.0696], ["Si", 0.1667, 0.5, 0.1116], ["Si", 0.3333, 0.8333, 0.1116], ["Si", 0.1667, 1.0, 0.1116], ["Si", 0.3333, 0.3333, 0.1116], ["Si", 0.5, 0.6667, 0.1116], ["Si", 0.5, 0.1667, 0.1116], ["Si", 0.6667, 0.5, 0.1116], ["Si", 0.8333, 0.8333, 0.1116], ["Si", 0.6667, 1.0, 0.1116], ["Si", 0.8333, 0.3333, 0.1116], ["Si", 0.0, 0.6667, 0.1116], ["Si", 0.0, 0.1667, 0.1116], ["C", 0.1667, 0.6667, 0.1256], ["C", 0.3333, 0.0, 0.1256], ["C", 0.1667, 0.1667, 0.1256], ["C", 0.3333, 0.5, 0.1256], ["C", 0.5, 0.8333, 0.1256], ["C", 0.5, 0.3333, 0.1256], ["C", 0.6667, 0.6667, 0.1256], ["C", 0.8333, 0.0, 0.1256], ["C", 0.6667, 0.1667, 0.1256], ["C", 0.8333, 0.5, 0.1256], ["C", 0.0, 0.8333, 0.1256], ["C", 0.0, 0.3333, 0.1256], ["Si", 0.1667, 0.6667, 0.1674], ["Si", 0.3333, 0.0, 0.1674], ["Si", 0.1667, 0.1667, 0.1674], ["Si", 0.3333, 0.5, 0.1674], ["Si", 0.5, 0.8333, 0.1674], ["Si", 0.5, 0.3333, 0.1674], ["Si", 0.6667, 0.6667, 0.1674], ["Si", 0.8333, 0.0, 0.1674], ["Si", 0.6667, 0.1667, 0.1674], ["Si", 0.8333, 0.5, 0.1674], ["Si", 0.0, 0.8333, 0.1674], ["Si", 0.0, 0.3333, 0.1674], ["C", 1.0, 0.5, 0.1813], ["C", 0.1667, 0.8333, 0.1813], ["C", 0.0, 0.0, 0.1813], ["C", 0.1667, 0.3333, 0.1813], ["C", 0.3333, 0.6667, 0.1813], ["C", 0.3333, 0.1667, 0.1813], ["C", 0.5, 0.5, 0.1813], ["C", 0.6667, 0.8333, 0.1813], ["C", 0.5, 1.0, 0.1813], ["C", 0.6667, 0.3333, 0.1813], ["C", 0.8333, 0.6667, 0.1813], ["C", 0.8333, 0.1667, 0.1813], ["Si", 1.0, 0.5, 0.2232], ["Si", 0.1667, 0.8333, 0.2232], ["Si", 0.0, 0.0, 0.2232], ["Si", 0.1667, 0.3333, 0.2232], ["Si", 0.3333, 0.6667, 0.2232], ["Si", 0.3333, 0.1667, 0.2232], ["Si", 0.5, 0.5, 0.2232], ["Si", 0.6667, 0.8333, 0.2232], ["Si", 0.5, 1.0, 0.2232], ["Si", 0.6667, 0.3333, 0.2232], ["Si", 0.8333, 0.6667, 0.2232], ["Si", 0.8333, 0.1667, 0.2232], ["C", 0.1667, 0.6667, 0.2372], ["C", 0.3333, 0.0, 0.2372], ["C", 0.1667, 0.1667, 0.2372], ["C", 0.3333, 0.5, 0.2372], ["C", 0.5, 0.8333, 0.2372], ["C", 0.5, 0.3333, 0.2372], ["C", 0.6667, 0.6667, 0.2372], ["C", 0.8333, 0.0, 0.2372], ["C", 0.6667, 0.1667, 0.2372], ["C", 0.8333, 0.5, 0.2372], ["C", 0.0, 0.8333, 0.2372], ["C", 0.0, 0.3333, 0.2372], ["H", 0.1667, 0.6667, 0.2609], ["H", 0.3333, 0.0, 0.2609], ["H", 0.1667, 0.1667, 0.2609], ["H", 0.3333, 0.5, 0.2609], ["H", 0.5, 0.8333, 0.2609], ["H", 0.5, 0.3333, 0.2609], ["H", 0.6667, 0.6667, 0.2609], ["H", 0.8333, 0.0, 0.2609], ["H", 0.6667, 0.1667, 0.2609], ["H", 0.8333, 0.5, 0.2609], ["H", 0.0, 0.8333, 0.2609], ["H", 0.0, 0.3333, 0.2609], ["O", 0.7419, 0.7593, 0.8027], ["O", 0.7911, 0.2794, 0.8583], ["O", 0.8266, 0.1795, 0.6434], ["La", 0.1543, 0.1877, 0.9246], ["O", 0.2296, 0.8073, 0.759], ["O", 0.9526, 0.5455, 0.8944], ["O", 0.6521, 0.3046, 0.9643], ["Al", 0.9388, 0.8413, 0.7294], ["O", 0.6489, 0.0358, 0.6965], ["O", 0.4833, 0.3302, 0.8454], ["O", 0.5662, 0.1929, 0.9159], ["O", 0.8318, 0.6685, 0.8517], ["Al", 0.8043, 0.1897, 0.7111], ["O", 0.636, 0.1429, 0.8051], ["O", 0.1849, 0.837, 0.9633], ["O", 0.9573, 0.1935, 0.6953], ["O", 0.1432, 0.8025, 0.6446], ["O", 0.177, 0.2496, 0.8549], ["O", 0.5045, 0.4966, 0.6423], ["La", 0.5576, 0.7071, 0.7632], ["O", 0.9747, 0.0018, 0.9617], ["Al", 0.6569, 0.1502, 0.9463], ["Al", 0.6815, 0.1124, 0.841], ["O", 0.6715, 0.8687, 0.6445], ["O", 0.7636, 0.2146, 0.747], ["La", 0.2383, 0.8692, 0.8601], ["Al", 0.8244, 0.6584, 0.813], ["O", 0.2004, 0.6494, 0.8515], ["O", 0.5342, 0.471, 0.755], ["Al", 0.527, 0.0234, 0.8991], ["Al", 0.4357, 0.3318, 0.7301], ["O", 0.9974, 0.5043, 0.7715], ["La", 0.708, 0.4377, 0.8737], ["O", 0.5113, 0.5135, 0.9636], ["Al", 0.1395, 0.1718, 0.7586], ["O", 0.3458, 0.1938, 0.6444], ["Al", 0.0048, 0.8351, 0.6597], ["O", 0.0833, 0.9078, 0.89], ["Al", 0.3436, 0.8467, 0.9479], ["O", 0.3177, 0.6719, 0.9621], ["O", 0.2338, 0.744, 0.6985], ["La", 0.4058, 0.9655, 0.7174], ["Al", 0.6771, 0.0799, 0.773], ["O", 0.4948, 0.9969, 0.9656], ["Al", 0.1139, 0.4358, 0.7768], ["O", 0.5146, 0.0173, 0.861], ["Al", 0.8227, 0.9479, 0.8057], ["O", 0.4009, 0.5412, 0.8556], ["O", 0.8399, 0.6925, 0.6455], ["Al", 0.1632, 0.4927, 0.9474], ["O", 0.3874, 0.3158, 0.9033], ["O", 0.5028, 0.9453, 0.7614], ["O", 0.2534, 0.5324, 0.7517], ["Al", 0.3587, 0.868, 0.7876], ["O", 0.9383, 0.6835, 0.7402], ["O", 0.4547, 0.6987, 0.7136], ["O", 0.7702, 0.0107, 0.8368], ["La", 0.9807, 0.7154, 0.9251], ["Al", 0.125, 0.9673, 0.7948], ["Al", 0.1816, 0.6489, 0.6642], ["O", 0.8086, 0.1492, 0.9642], ["O", 0.2463, 0.2543, 0.7281], ["Al", 0.6679, 0.6469, 0.9431], ["O", 0.0554, 0.9794, 0.7566], ["O", 0.9253, 0.0775, 0.9076], ["O", 0.0198, 0.5113, 0.9629], ["O", 0.5068, 0.3943, 0.6944], ["Al", 0.6666, 0.0265, 0.6585], ["O", 0.3966, 0.7422, 0.805], ["La", 0.0404, 0.4131, 0.8709], ["O", 0.6531, 0.3343, 0.643], ["Al", 0.5106, 0.3456, 0.658], ["O", 0.3566, 0.1991, 0.9605], ["O", 0.0462, 0.2438, 0.7771], ["O", 0.0173, 0.9911, 0.6422], ["La", 0.5079, 0.2784, 0.7987], ["Al", 0.3162, 0.6032, 0.832], ["La", 0.8724, 0.9017, 0.8714], ["O", 0.1601, 0.429, 0.9127], ["O", 0.1799, 0.4341, 0.8137], ["Al", 0.052, 0.6872, 0.7684], ["O", 0.7684, 0.7928, 0.9172], ["Al", 0.3641, 0.3678, 0.866], ["O", 0.6576, 0.0126, 0.9206], ["La", 0.6076, 0.6809, 0.6828], ["O", 0.1551, 0.4892, 0.6878], ["O", 0.8192, 0.6669, 0.9653], ["La", 0.1487, 0.176, 0.6802], ["La", 0.7687, 0.4383, 0.7418], ["O", 0.1702, 0.3497, 0.9656], ["O", 0.332, 0.6772, 0.643], ["O", 0.3522, 0.8807, 0.9104], ["Al", 0.797, 0.967, 0.9364], ["O", 0.1261, 0.3173, 0.6434], ["O", 0.7578, 0.9751, 0.7731], ["Al", 0.5117, 0.3212, 0.9336], ["O", 0.0171, 0.5056, 0.6442], ["O", 0.659, 0.499, 0.9209], ["Al", 0.9843, 0.3538, 0.671], ["O", 0.0126, 0.7685, 0.7994], ["O", 0.4752, 0.1961, 0.7401], ["Al", 0.1358, 0.2345, 0.8161], ["O", 0.8483, 0.359, 0.6957], ["O", 0.2436, 0.1857, 0.7913], ["O", 0.7392, 0.4867, 0.7965], ["O", 0.67, 0.8237, 0.9639], ["O", 0.0352, 0.9054, 0.6954], ["O", 0.7541, 0.7785, 0.7232], ["Al", 0.2626, 0.6045, 0.7166], ["O", 0.2912, 0.9695, 0.8081], ["O", 0.5077, 0.0077, 0.6434], ["O", 0.0105, 0.0214, 0.8162]]}, "structure_after_r2scan": {"lattice_angstrom": [[9.228, 5.328, 0.0], [-9.228, 5.328, 0.0], [0.0, 0.0, 45.114]], "sites_fractional": [["Si", 0.001, 0.4993, 0.6079], ["Si", 0.1626, 0.8263, 0.6075], ["Si", 0.0017, 0.9974, 0.6062], ["Si", 0.1608, 0.3313, 0.6089], ["Si", 0.3338, 0.6675, 0.6081], ["Si", 0.3345, 0.1693, 0.6073], ["Si", 0.499, 0.5007, 0.606], ["Si", 0.6672, 0.8349, 0.6061], ["Si", 0.5001, 0.0, 0.6081], ["Si", 0.6659, 0.3331, 0.6078], ["Si", 0.8299, 0.6654, 0.608], ["Si", 0.8358, 0.1702, 0.6059], ["C", 0.1666, 0.665, 0.5934], ["C", 0.331, 0.9983, 0.5954], ["C", 0.1669, 0.1676, 0.594], ["C", 0.3302, 0.4984, 0.5945], ["C", 0.4994, 0.8335, 0.5933], ["C", 0.5001, 0.3337, 0.5927], ["C", 0.6661, 0.6676, 0.5934], ["C", 0.8358, 0.0014, 0.5932], ["C", 0.6662, 0.1668, 0.5934], ["C", 0.8337, 0.5001, 0.5947], ["C", 0.9986, 0.8298, 0.5929], ["C", 0.9998, 0.3348, 0.593], ["Si", 0.1665, 0.6662, 0.5517], ["Si", 0.3328, 0.9994, 0.5523], ["Si", 0.167, 0.1673, 0.5519], ["Si", 0.3322, 0.4994, 0.5521], ["Si", 0.4995, 0.8332, 0.5517], ["Si", 0.4999, 0.3332, 0.5514], ["Si", 0.6667, 0.6669, 0.5515], ["Si", 0.8339, 0.0003, 0.5514], ["Si", 0.6664, 0.1668, 0.5517], ["Si", 0.8336, 0.5, 0.5522], ["Si", 0.9997, 0.8322, 0.5515], ["Si", 0.0001, 0.3338, 0.5515], ["C", 0.1667, 0.5, 0.5378], ["C", 0.3333, 0.8333, 0.5378], ["C", 0.1667, 1.0, 0.5378], ["C", 0.3333, 0.3333, 0.5378], ["C", 0.5, 0.6667, 0.5378], ["C", 0.5, 0.1667, 0.5378], ["C", 0.6667, 0.5, 0.5378], ["C", 0.8333, 0.8333, 0.5378], ["C", 0.6667, 1.0, 0.5378], ["C", 0.8333, 0.3333, 0.5378], ["C", 0.0, 0.6667, 0.5378], ["C", 0.0, 0.1667, 0.5378], ["Si", 0.1667, 0.5, 0.4958], ["Si", 0.3333, 0.8333, 0.4958], ["Si", 0.1667, 1.0, 0.4958], ["Si", 0.3333, 0.3333, 0.4958], ["Si", 0.5, 0.6667, 0.4958], ["Si", 0.5, 0.1667, 0.4958], ["Si", 0.6667, 0.5, 0.4958], ["Si", 0.8333, 0.8333, 0.4958], ["Si", 0.6667, 1.0, 0.4958], ["Si", 0.8333, 0.3333, 0.4958], ["Si", 0.0, 0.6667, 0.4958], ["Si", 0.0, 0.1667, 0.4958], ["C", 0.1667, 0.6667, 0.4818], ["C", 0.3333, 0.0, 0.4818], ["C", 0.1667, 0.1667, 0.4818], ["C", 0.3333, 0.5, 0.4818], ["C", 0.5, 0.8333, 0.4818], ["C", 0.5, 0.3333, 0.4818], ["C", 0.6667, 0.6667, 0.4818], ["C", 0.8333, 0.0, 0.4818], ["C", 0.6667, 0.1667, 0.4818], ["C", 0.8333, 0.5, 0.4818], ["C", 0.0, 0.8333, 0.4818], ["C", 0.0, 0.3333, 0.4818], ["Si", 0.1667, 0.6667, 0.44], ["Si", 0.3333, 0.0, 0.44], ["Si", 0.1667, 0.1667, 0.44], ["Si", 0.3333, 0.5, 0.44], ["Si", 0.5, 0.8333, 0.44], ["Si", 0.5, 0.3333, 0.44], ["Si", 0.6667, 0.6667, 0.44], ["Si", 0.8333, 0.0, 0.44], ["Si", 0.6667, 0.1667, 0.44], ["Si", 0.8333, 0.5, 0.44], ["Si", 0.0, 0.8333, 0.44], ["Si", 0.0, 0.3333, 0.44], ["C", 1.0, 0.5, 0.4262], ["C", 0.1667, 0.8333, 0.4262], ["C", 0.0, 0.0, 0.4262], ["C", 0.1667, 0.3333, 0.4262], ["C", 0.3333, 0.6667, 0.4262], ["C", 0.3333, 0.1667, 0.4262], ["C", 0.5, 0.5, 0.4262], ["C", 0.6667, 0.8333, 0.4262], ["C", 0.5, 1.0, 0.4262], ["C", 0.6667, 0.3333, 0.4262], ["C", 0.8333, 0.6667, 0.4262], ["C", 0.8333, 0.1667, 0.4262], ["Si", 1.0, 0.5, 0.3842], ["Si", 0.1667, 0.8333, 0.3842], ["Si", 0.0, 0.0, 0.3842], ["Si", 0.1667, 0.3333, 0.3842], ["Si", 0.3333, 0.6667, 0.3842], ["Si", 0.3333, 0.1667, 0.3842], ["Si", 0.5, 0.5, 0.3842], ["Si", 0.6667, 0.8333, 0.3842], ["Si", 0.5, 1.0, 0.3842], ["Si", 0.6667, 0.3333, 0.3842], ["Si", 0.8333, 0.6667, 0.3842], ["Si", 0.8333, 0.1667, 0.3842], ["C", 0.1667, 0.6667, 0.3702], ["C", 0.3333, 0.0, 0.3702], ["C", 0.1667, 0.1667, 0.3702], ["C", 0.3333, 0.5, 0.3702], ["C", 0.5, 0.8333, 0.3702], ["C", 0.5, 0.3333, 0.3702], ["C", 0.6667, 0.6667, 0.3702], ["C", 0.8333, 0.0, 0.3702], ["C", 0.6667, 0.1667, 0.3702], ["C", 0.8333, 0.5, 0.3702], ["C", 0.0, 0.8333, 0.3702], ["C", 0.0, 0.3333, 0.3702], ["H", 0.1667, 0.6667, 0.3465], ["H", 0.3333, 0.0, 0.3465], ["H", 0.1667, 0.1667, 0.3465], ["H", 0.3333, 0.5, 0.3465], ["H", 0.5, 0.8333, 0.3465], ["H", 0.5, 0.3333, 0.3465], ["H", 0.6667, 0.6667, 0.3465], ["H", 0.8333, 0.0, 0.3465], ["H", 0.6667, 0.1667, 0.3465], ["H", 0.8333, 0.5, 0.3465], ["H", 0.0, 0.8333, 0.3465], ["H", 0.0, 0.3333, 0.3465], ["Si", 0.0021, 0.5002, 0.9995], ["Si", 0.1675, 0.8338, 0.9995], ["Si", 0.9942, 0.9988, 0.9981], ["Si", 0.167, 0.3331, 0.0025], ["Si", 0.3321, 0.6656, 0.001], ["Si", 0.34, 0.1731, 0.9975], ["Si", 0.5027, 0.5035, 0.9996], ["Si", 0.6688, 0.8319, 0.9998], ["Si", 0.5, 0.9996, 0.0025], ["Si", 0.6648, 0.3292, 0.9997], ["Si", 0.8307, 0.6649, 0.0007], ["Si", 0.8322, 0.1653, 0.0008], ["C", 0.1666, 0.6673, 0.0143], ["C", 0.3332, 0.0025, 0.0133], ["C", 0.1674, 0.1642, 0.0124], ["C", 0.3351, 0.5015, 0.0143], ["C", 0.4999, 0.8314, 0.0137], ["C", 0.502, 0.336, 0.0135], ["C", 0.6668, 0.667, 0.0149], ["C", 0.8323, 0.9995, 0.0143], ["C", 0.6662, 0.1657, 0.0149], ["C", 0.8336, 0.4976, 0.0128], ["C", 0.0003, 0.8338, 0.0125], ["C", 0.9989, 0.3329, 0.0144], ["Si", 0.1663, 0.6666, 0.0559], ["Si", 0.3328, 0.0009, 0.0555], ["Si", 0.1668, 0.1654, 0.0551], ["Si", 0.3342, 0.5008, 0.056], ["Si", 0.5, 0.8324, 0.0559], ["Si", 0.5003, 0.3337, 0.0554], ["Si", 0.6665, 0.6666, 0.056], ["Si", 0.8332, 0.9997, 0.0557], ["Si", 0.6666, 0.1666, 0.0563], ["Si", 0.8333, 0.4991, 0.0553], ["Si", 0.0002, 0.8338, 0.0551], ["Si", 0.9992, 0.3332, 0.056], ["C", 0.1667, 0.5, 0.0696], ["C", 0.3333, 0.8333, 0.0696], ["C", 0.1667, 1.0, 0.0696], ["C", 0.3333, 0.3333, 0.0696], ["C", 0.5, 0.6667, 0.0696], ["C", 0.5, 0.1667, 0.0696], ["C", 0.6667, 0.5, 0.0696], ["C", 0.8333, 0.8333, 0.0696], ["C", 0.6667, 1.0, 0.0696], ["C", 0.8333, 0.3333, 0.0696], ["C", 0.0, 0.6667, 0.0696], ["C", 0.0, 0.1667, 0.0696], ["Si", 0.1667, 0.5, 0.1116], ["Si", 0.3333, 0.8333, 0.1116], ["Si", 0.1667, 1.0, 0.1116], ["Si", 0.3333, 0.3333, 0.1116], ["Si", 0.5, 0.6667, 0.1116], ["Si", 0.5, 0.1667, 0.1116], ["Si", 0.6667, 0.5, 0.1116], ["Si", 0.8333, 0.8333, 0.1116], ["Si", 0.6667, 1.0, 0.1116], ["Si", 0.8333, 0.3333, 0.1116], ["Si", 0.0, 0.6667, 0.1116], ["Si", 0.0, 0.1667, 0.1116], ["C", 0.1667, 0.6667, 0.1256], ["C", 0.3333, 0.0, 0.1256], ["C", 0.1667, 0.1667, 0.1256], ["C", 0.3333, 0.5, 0.1256], ["C", 0.5, 0.8333, 0.1256], ["C", 0.5, 0.3333, 0.1256], ["C", 0.6667, 0.6667, 0.1256], ["C", 0.8333, 0.0, 0.1256], ["C", 0.6667, 0.1667, 0.1256], ["C", 0.8333, 0.5, 0.1256], ["C", 0.0, 0.8333, 0.1256], ["C", 0.0, 0.3333, 0.1256], ["Si", 0.1667, 0.6667, 0.1674], ["Si", 0.3333, 0.0, 0.1674], ["Si", 0.1667, 0.1667, 0.1674], ["Si", 0.3333, 0.5, 0.1674], ["Si", 0.5, 0.8333, 0.1674], ["Si", 0.5, 0.3333, 0.1674], ["Si", 0.6667, 0.6667, 0.1674], ["Si", 0.8333, 0.0, 0.1674], ["Si", 0.6667, 0.1667, 0.1674], ["Si", 0.8333, 0.5, 0.1674], ["Si", 0.0, 0.8333, 0.1674], ["Si", 0.0, 0.3333, 0.1674], ["C", 1.0, 0.5, 0.1813], ["C", 0.1667, 0.8333, 0.1813], ["C", 0.0, 0.0, 0.1813], ["C", 0.1667, 0.3333, 0.1813], ["C", 0.3333, 0.6667, 0.1813], ["C", 0.3333, 0.1667, 0.1813], ["C", 0.5, 0.5, 0.1813], ["C", 0.6667, 0.8333, 0.1813], ["C", 0.5, 1.0, 0.1813], ["C", 0.6667, 0.3333, 0.1813], ["C", 0.8333, 0.6667, 0.1813], ["C", 0.8333, 0.1667, 0.1813], ["Si", 1.0, 0.5, 0.2232], ["Si", 0.1667, 0.8333, 0.2232], ["Si", 0.0, 0.0, 0.2232], ["Si", 0.1667, 0.3333, 0.2232], ["Si", 0.3333, 0.6667, 0.2232], ["Si", 0.3333, 0.1667, 0.2232], ["Si", 0.5, 0.5, 0.2232], ["Si", 0.6667, 0.8333, 0.2232], ["Si", 0.5, 1.0, 0.2232], ["Si", 0.6667, 0.3333, 0.2232], ["Si", 0.8333, 0.6667, 0.2232], ["Si", 0.8333, 0.1667, 0.2232], ["C", 0.1667, 0.6667, 0.2372], ["C", 0.3333, 0.0, 0.2372], ["C", 0.1667, 0.1667, 0.2372], ["C", 0.3333, 0.5, 0.2372], ["C", 0.5, 0.8333, 0.2372], ["C", 0.5, 0.3333, 0.2372], ["C", 0.6667, 0.6667, 0.2372], ["C", 0.8333, 0.0, 0.2372], ["C", 0.6667, 0.1667, 0.2372], ["C", 0.8333, 0.5, 0.2372], ["C", 0.0, 0.8333, 0.2372], ["C", 0.0, 0.3333, 0.2372], ["H", 0.1667, 0.6667, 0.2609], ["H", 0.3333, 0.0, 0.2609], ["H", 0.1667, 0.1667, 0.2609], ["H", 0.3333, 0.5, 0.2609], ["H", 0.5, 0.8333, 0.2609], ["H", 0.5, 0.3333, 0.2609], ["H", 0.6667, 0.6667, 0.2609], ["H", 0.8333, 0.0, 0.2609], ["H", 0.6667, 0.1667, 0.2609], ["H", 0.8333, 0.5, 0.2609], ["H", 0.0, 0.8333, 0.2609], ["H", 0.0, 0.3333, 0.2609], ["O", 0.7262, 0.7049, 0.8021], ["O", 0.778, 0.2328, 0.8597], ["O", 0.8346, 0.1702, 0.6428], ["La", 0.1618, 0.1889, 0.9283], ["O", 0.2059, 0.7016, 0.7567], ["O", 0.9311, 0.4897, 0.8942], ["O", 0.65, 0.2975, 0.9636], ["Al", 0.9206, 0.7874, 0.7288], ["O", 0.6723, 0.9878, 0.6939], ["O", 0.4539, 0.2397, 0.8472], ["O", 0.5678, 0.1761, 0.9151], ["O", 0.8348, 0.6538, 0.8551], ["Al", 0.8141, 0.1471, 0.7103], ["O", 0.6401, 0.108, 0.8048], ["O", 0.1841, 0.831, 0.9628], ["O", 0.9791, 0.1844, 0.6956], ["O", 0.1376, 0.7972, 0.6444], ["O", 0.1558, 0.1879, 0.8543], ["O", 0.5065, 0.4982, 0.6423], ["La", 0.5418, 0.6456, 0.7644], ["O", 0.9752, 0.001, 0.9621], ["Al", 0.6622, 0.1431, 0.946], ["Al", 0.6787, 0.0706, 0.8405], ["O", 0.6723, 0.8532, 0.6426], ["O", 0.7503, 0.1549, 0.7448], ["La", 0.2473, 0.8188, 0.8606], ["Al", 0.8137, 0.6179, 0.817], ["O", 0.1972, 0.5906, 0.8521], ["O", 0.5251, 0.4112, 0.7583], ["Al", 0.5359, 0.006, 0.8987], ["Al", 0.4316, 0.2957, 0.7289], ["O", 0.9668, 0.4322, 0.7699], ["La", 0.6985, 0.4025, 0.8703], ["O", 0.5115, 0.5157, 0.9635], ["Al", 0.1298, 0.1101, 0.7585], ["O", 0.3484, 0.1909, 0.6441], ["Al", 0.9927, 0.8197, 0.6593], ["O", 0.0922, 0.8582, 0.8897], ["Al", 0.3435, 0.8413, 0.9482], ["O", 0.3186, 0.6671, 0.9627], ["O", 0.2322, 0.7486, 0.6982], ["La", 0.4364, 0.9428, 0.7128], ["Al", 0.6601, 0.03, 0.7728], ["O", 0.4971, 0.9927, 0.9654], ["Al", 0.0937, 0.3721, 0.7746], ["O", 0.5152, 0.9732, 0.8609], ["Al", 0.8035, 0.8927, 0.8057], ["O", 0.3941, 0.4706, 0.8489], ["O", 0.8325, 0.6798, 0.6445], ["Al", 0.1684, 0.4898, 0.9476], ["O", 0.3829, 0.2876, 0.903], ["O", 0.4776, 0.9171, 0.7625], ["O", 0.2362, 0.4687, 0.7501], ["Al", 0.3339, 0.798, 0.7851], ["O", 0.9226, 0.6283, 0.7386], ["O", 0.4371, 0.6911, 0.718], ["O", 0.7698, 0.9714, 0.8367], ["La", 0.9619, 0.6665, 0.9235], ["Al", 0.1032, 0.9025, 0.795], ["Al", 0.1779, 0.6417, 0.6659], ["O", 0.8162, 0.1583, 0.9647], ["O", 0.2426, 0.1893, 0.729], ["Al", 0.6676, 0.6366, 0.9419], ["O", 0.0396, 0.9173, 0.757], ["O", 0.9388, 0.0721, 0.9075], ["O", 0.0231, 0.5074, 0.9628], ["O", 0.4822, 0.3843, 0.6942], ["Al", 0.6786, 0.0132, 0.6561], ["O", 0.3829, 0.6812, 0.8032], ["La", 0.0219, 0.3573, 0.8724], ["O", 0.6521, 0.3349, 0.6437], ["Al", 0.5085, 0.3466, 0.6581], ["O", 0.3592, 0.1944, 0.961], ["O", 0.0315, 0.1806, 0.7756], ["O", 0.013, 0.9812, 0.6423], ["La", 0.5018, 0.232, 0.8002], ["Al", 0.3004, 0.5389, 0.8299], ["La", 0.9078, 0.8978, 0.8716], ["O", 0.1651, 0.4198, 0.9135], ["O", 0.1566, 0.372, 0.8124], ["Al", 0.0242, 0.6167, 0.7679], ["O", 0.7746, 0.7843, 0.9169], ["Al", 0.3469, 0.3022, 0.8642], ["O", 0.6708, 0.0082, 0.9211], ["La", 0.5856, 0.6774, 0.6838], ["O", 0.1406, 0.4904, 0.6914], ["O", 0.8175, 0.6585, 0.965], ["La", 0.1573, 0.1544, 0.6799], ["La", 0.7549, 0.3793, 0.735], ["O", 0.1727, 0.3495, 0.9668], ["O", 0.3293, 0.6727, 0.6441], ["O", 0.3639, 0.8616, 0.9107], ["Al", 0.804, 0.9553, 0.9353], ["O", 0.1325, 0.3161, 0.6449], ["O", 0.7263, 0.9131, 0.7741], ["Al", 0.5149, 0.3045, 0.9325], ["O", 0.0171, 0.4971, 0.6447], ["O", 0.6569, 0.4853, 0.9201], ["Al", 0.9942, 0.3412, 0.671], ["O", 0.9893, 0.7025, 0.7982], ["O", 0.5022, 0.1785, 0.7287], ["Al", 0.119, 0.1769, 0.815], ["O", 0.8355, 0.3101, 0.6943], ["O", 0.2295, 0.1245, 0.7919], ["O", 0.7148, 0.431, 0.8132], ["O", 0.6755, 0.8234, 0.9637], ["O", 0.0094, 0.875, 0.6956], ["O", 0.7327, 0.7218, 0.7239], ["Al", 0.2408, 0.5972, 0.7235], ["O", 0.2625, 0.8923, 0.8057], ["O", 0.5181, 0.0036, 0.6443], ["O", 0.9928, 0.9611, 0.8156]]}, "definitions": "The barrier for holes is the channel's valence edge less the insulator's, and that for electrons is the insulator's conduction edge less the channel's. By our own rule, the glass's valence edge passes over one filled level for every 20 anions, which in oxides usually puts it 0.2 to 0.7 eV under the highest, and with nitrogen can put it further. Its conduction edge passes over up to as many empty levels that are spread over fewer than ten atoms.", "run_times": ["r²SCAN and HSE06 on the channel's crystal (8 atoms): 8 s on 16 vCPUs (Intel Xeon).", "melt, quench and vibrations of the glass with PET-MAD, 6 runs (110 atoms): 1,191 to 2,491 s each on 4 vCPUs (AMD EPYC, Intel Xeon).", "r²SCAN relaxation of the glass in the DFT code, 6 runs (110 atoms): 117 to 290 s each on 16 vCPUs (AMD EPYC).", "levels of the glass in the DFT code, once with HSE06 and twice with dielectric-dependent PBE0, 6 runs (110 atoms): 220 to 383 s each on 16 vCPUs (AMD EPYC, Intel Xeon).", "melt and quench of the insulator on the channel with PET-MAD, 10 runs (280 atoms): 1,206 to 1,524 s each on 16 vCPUs (AMD EPYC, Intel Xeon).", "r²SCAN relaxation of the stack in the DFT code, 10 runs (376 atoms): 154 to 512 s each on 16 vCPUs (AMD EPYC, Intel Xeon)."]}